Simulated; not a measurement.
{"formula": "Zr2Co2Pt", "space_group": "P4/mbm", "property": "magnetic ground state among collinear orders", "method": {"name": "r²SCAN", "program": "dft", "known_error": "On metals of V to Ni other than oxides and halides in our tests, it told rightly whether a magnet has a net moment or is an antiferromagnet in 82 of 96, made strong magnets' net moments 14% too large on average, and gave moments to 13 of 22 that have no magnetic order. Its competing phases and elements may have used any of our builds. Put on one zero, their energies agreed within 0.13 meV per atom in nine of ten, but about one magnetic run in fifty ended in another state."}, "notes": ["The moments are spins alone, and a site's is that within a sphere whose radius is about 0.4 of its atom's shortest bond.", "The values with spin–orbit coupling rest on a further run, with no atom moved and the spins started along c. All the others leave it out.", "The polarisation is averaged over about 0.1 eV.", "Moments that are too large can reverse the polarisation's sign, as they do in iron.", "r²SCAN puts the magnetic metals Cr, Fe and Co too low in energy beside many of their compounds, so one that has been made can seem unstable, most of all where that element is among its competing phases.", "In our tests r²SCAN made most magnetic metals' net moments too large, a few by over half. A weak moment can be several times too large, and even a large one may not be real."], "caution": "Some of these results are doubtful; see the notes after them.", "values": {"magnetic_order": "ferromagnetic", "kind_of_order_is_decided_in_this_method": true, "net_moment_μB_per_formula_unit": 1.42, "magnetisation_T": 0.21, "site_moments_μB": {"Zr": -0.16, "Co": 1.1}, "spin_polarisation_at_fermi_level_percent": 10, "with_spin_orbit": {"sizes_of_spin_moments_μB": {"Zr": 0.15, "Co": 1.11}, "net_spin_moment_μB_per_formula_unit": 1.51}, "without_it_on_the_same_k_points": {"sizes_of_spin_moments_μB": {"Zr": 0.15, "Co": 1.12}, "net_spin_moment_μB_per_formula_unit": 1.5}, "list_of_orders": [{"order": "parallel spins", "energy_meV_per_magnetic_atom": 0}, {"order": "spins opposed in none of the Co–Co pairs at 2.32 Å, none at 3.35 Å and all at 3.88 Å", "energy_meV_per_magnetic_atom": 7.8}, {"order": "spins opposed in none of the Co–Co pairs at 2.32 Å, none at 3.35 Å and half at 3.88 Å", "energy_meV_per_magnetic_atom": 13.2}, {"order": "spins opposed in none of the Co–Co pairs at 2.32 Å, all at 3.35 Å and none at 3.88 Å", "energy_meV_per_magnetic_atom": 37}, {"order": "spins opposed in all of the Co–Co pairs at 2.32 Å, none at 3.35 Å and half at 3.88 Å (0.9 μB on Co)", "energy_meV_per_magnetic_atom": 126}]}, "structure": {"cell": {"a": 6.87, "c": 3.357}, "sites": [["Zr", "4g", 0.1818, 0.6818, 0], ["Co", "4h", 0.3807, 0.8807, 0.5], ["Pt", "2b", 0, 0, 0.5]], "relaxed_in": "r²SCAN", "starting_structure": "a calculated one from the Open Quantum Materials Database"}, "ground_state": {"method": "r²SCAN", "program": "dft", "energy_above_hull_meV_per_atom": 105}, "notes_on_the_results": {"notes": ["By their coarse meshes of k-points, the list's energies can be several meV off.", "This is the lowest state found from 11 collinear starts. The list's distances and energies, per Co, are from rougher runs with fewer k-points, on the structure relaxed from parallel spins. With the two compared states relaxed and with the full k-points, the best other state lies 5.3 meV per Co higher. The list leaves out further states, from +38 up."]}}